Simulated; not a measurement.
{"material": "amorphous Ga₃₉Sn₃₄Zn₂₇ oxide", "family": "amorphous oxide semiconductors", "design": {"base": "Sn", "second": "Ga", "second_percent": 39, "third": "Zn", "third_percent": 27, "fourth": null, "fourth_percent": 0}, "nominal_atomic_percent": {"Ga": 15.38, "O": 60.55, "Sn": 13.41, "Zn": 10.65}, "method": "One cell of this glass, which learned potentials quenched from the melt and DFT then relaxed. One cell's values scatter about the glass's. Springs kept the hot anions from pairing. So fast a quench leaves more disorder than a real glass has, and the composition may really crystallise or unmix. VASP then calculated the cells in r²SCAN+rVV10 at one k-point, without spin. A cell counts as relaxed if no force is over 0.15 eV/Å. A learned potential proposes how the ions follow a strain or a field, and directions in which it slides are pinned. That can leave one cell's modulus a fifth too high. The moduli are Voigt's averages, an upper bound. Neighbours are counted within 1.32 times the cation's usual distance to its three nearest anions, and their means are over the cations. The mean bond length averages each kind of bond's median. The formation energy is from the elements' crystals and molecules, whose runs had their own cutoff and k-meshes, with no correction. The electrons' responses are plain r²SCAN's. ε∞ is from our DFT code, by perturbation theory on a 3×3×3 mesh, with the cells as VASP had relaxed them. The ions' part of κ is VASP's, with Born charges from a finite field at one k-point. The spectrum is VASP's, of independent electrons on a 3×3×3 mesh, with the empty bands raised by HSE06's shift. Tauc's line is fitted where α is 30,000 to 200,000 per cm, and no gap is given where it ends well below the cells' lowest transitions. The index is at 633 nm, from our DFT code's ε∞, with that spectrum's dispersion.", "check_against_measurements": {"summary": "Against measurements on dense films and bulk glasses of oxides and oxynitrides, this method's mean error, and its root-mean-square error in a change, were: density 1% low and 5% (45 cases); Young's modulus 18% low and 21% (29 cases); index 1% high and 3% (34 cases); dielectric constant κ 3% low and 37% (76 cases); Tauc gap 13% low and 23% (31 cases, and 1 with no value). Over amorphous materials of all sorts, they were 1% high and 2% for 50 bond lengths, and 1% high and 13% for 53 coordination numbers. No formation energy or thermal conductivity was compared. Those cases had ε∞ from VASP's finite field at one k-point, so the index and κ with our DFT code's ε∞ haven't been compared with measurements.", "properties": {"density": {"bar": "met", "least_change_taken_as_resolved": "12%"}, "Young's modulus": {"bar": "missed, with an error in a change of 21% (23% among films), against a bar of 11% and 64% for predicting no change", "least_change_taken_as_resolved": "26%"}, "refractive index": {"bar": "missed, with an error in a change of 4.1% among films, against a bar of 3.5% and 19% for predicting no change", "least_change_taken_as_resolved": "7%"}, "dielectric constant κ": {"bar": "missed, with an error in a change of 37% (45% among films), against a bar of 15% and 90% for predicting no change", "least_change_taken_as_resolved": "57%"}, "mean bond length": {"bar": "missed, with an error in a change of 2.7% among films, against a bar of 2% and 22% for predicting no change", "least_change_taken_as_resolved": "4%"}, "mean coordination number": {"bar": "missed, with an error in a change of 13% (15% among films), against a bar of 10% and 69% for predicting no change", "least_change_taken_as_resolved": "17%"}}}, "atoms_in_the_cell": {"Ga": 16, "O": 63, "Sn": 14, "Zn": 11}, "density_g_per_cm3": 6.058, "youngs_modulus_gpa": 122.272, "mean_coordination": 4.927, "mean_bond_length_angstrom": 1.983, "formation_energy_ev_per_atom": -1.811, "static_dielectric_constant": 14.265, "refractive_index": 2.07, "bulk_modulus_gpa": 111.31, "shear_modulus_gpa": 46.423, "electronic_dielectric_constant": 4.105, "hse06_gap_between_levels_at_gamma_ev": 2.653, "failures": [], "structure_from_the_learned_potential": {"cubic_cell_side_angstrom": 10.754, "positions_angstrom": {"Ga": [[2.862, 7.411, 8.53], [5.798, 5.483, 8.581], [0.465, 10.534, 0.647], [1.073, 8.266, 5.859], [9.917, 7.954, 2.828], [2.952, 0.388, 2.82], [0.571, 3.178, 8.372], [6.127, 4.192, 1.091], [3.547, 0.196, 10.397], [6.652, 7.019, 3.824], [9.8, 0.345, 6.681], [9.46, 6.196, 5.344], [6.82, 1.03, 6.27], [0.898, 5.433, 3.432], [5.434, 8.919, 1.404], [8.458, 10.68, 9.284]], "O": [[6.574, 4.19, 9.963], [5.08, 3.326, 2.636], [4.036, 9.667, 2.698], [1.211, 8.101, 7.745], [7.01, 2.509, 5.117], [3.102, 0.948, 4.577], [1.43, 3.446, 10.048], [7.262, 5.698, 1.375], [5.09, 0.988, 7.11], [9.937, 6.168, 9.947], [2.672, 8.798, 4.952], [6.717, 8.522, 2.695], [4.447, 4.11, 5.495], [2.482, 2.784, 7.223], [2.097, 6.516, 9.993], [8.061, 1.293, 7.761], [7.205, 8.131, 5.279], [4.676, 6.995, 9.16], [8.838, 6.718, 3.66], [10.141, 4.301, 3.735], [0.792, 4.834, 7.511], [6.588, 8.201, 0.031], [4.859, 8.913, 7.112], [7.296, 0.566, 2.668], [6.353, 3.425, 7.581], [0.107, 1.732, 4.506], [7.505, 1.367, 10.234], [9.393, 10.646, 0.293], [10.206, 2.333, 1.295], [0.488, 6.748, 4.844], [2.35, 0.063, 7.097], [3.498, 1.194, 1.267], [4.302, 4.475, 0.532], [9.432, 7.785, 1.064], [4.789, 7.073, 4.175], [9.506, 7.291, 6.805], [1.155, 0.074, 2.336], [5.803, 10.686, 4.948], [8.689, 4.623, 6.056], [3.043, 6.67, 6.791], [1.657, 0.565, 10.116], [2.696, 5.859, 3.016], [6.801, 5.182, 3.929], [7.548, 3.143, 1.855], [4.139, 7.573, 1.387], [0.311, 5.419, 1.559], [0.759, 8.968, 10.418], [4.04, 1.924, 9.723], [4.085, 4.573, 8.277], [1.886, 4.222, 4.82], [6.122, 6.031, 6.764], [7.398, 6.522, 8.832], [9.65, 3.431, 9.311], [8.342, 0.137, 5.578], [0.175, 9.888, 5.717], [7.351, 9.431, 8.437], [5.18, 10.167, 10.704], [2.213, 3.262, 2.324], [3.269, 9.275, 9.24], [9.347, 9.591, 3.309], [10.105, 10.394, 8.365], [1.056, 7.901, 2.367], [10.668, 2.051, 6.997]], "Sn": [[8.446, 1.411, 1.27], [7.785, 2.926, 8.954], [2.981, 2.98, 0.443], [3.577, 4.126, 3.637], [5.522, 8.889, 9.124], [6.61, 4.377, 5.726], [0.565, 7.108, 0.429], [2.645, 4.75, 6.643], [7.471, 9.797, 4.094], [1.33, 9.93, 8.628], [8.053, 6.838, 10.693], [3.981, 10.336, 5.907], [3.193, 7.841, 3.163], [4.388, 2.634, 7.926]], "Zn": [[10.435, 6.306, 8.125], [3.784, 6.237, 0.151], [0.038, 10.646, 3.939], [10.526, 4.041, 0.269], [4.784, 7.27, 6.063], [7.67, 7.759, 7.192], [1.631, 1.548, 5.853], [8.46, 4.807, 2.784], [0.435, 2.679, 2.893], [9.871, 3.188, 5.445], [6.371, 2.128, 3.354]]}}, "structure_relaxed_by_dft": {"cubic_cell_side_angstrom": 10.728, "positions_angstrom": {"Ga": [[2.867, 7.393, 8.495], [5.791, 5.486, 8.56], [0.444, 10.568, 0.643], [1.083, 8.223, 5.844], [9.9, 7.943, 2.834], [2.958, 0.397, 2.823], [0.581, 3.175, 8.37], [6.117, 4.19, 1.101], [3.537, 0.203, 10.358], [6.65, 6.972, 3.776], [9.788, 0.341, 6.654], [9.432, 6.174, 5.341], [6.8, 1.015, 6.274], [0.896, 5.407, 3.418], [5.431, 8.932, 1.4], [8.424, 10.663, 9.252]], "O": [[6.582, 4.224, 9.939], [5.062, 3.3, 2.621], [4.056, 9.655, 2.71], [1.207, 8.077, 7.737], [7.006, 2.486, 5.112], [3.104, 0.982, 4.576], [1.438, 3.464, 10.044], [7.235, 5.71, 1.393], [5.072, 0.966, 7.119], [9.907, 6.173, 9.914], [2.677, 8.779, 4.931], [6.716, 8.495, 2.676], [4.443, 4.061, 5.49], [2.469, 2.774, 7.224], [2.082, 6.502, 9.957], [8.06, 1.304, 7.746], [7.161, 8.094, 5.263], [4.666, 6.987, 9.14], [8.804, 6.692, 3.652], [10.117, 4.264, 3.727], [0.783, 4.83, 7.486], [6.594, 8.209, 0.022], [4.806, 8.877, 7.104], [7.232, 0.544, 2.65], [6.332, 3.394, 7.567], [0.085, 1.708, 4.514], [7.458, 1.385, 10.211], [9.331, 10.591, 0.283], [10.197, 2.247, 1.286], [0.488, 6.723, 4.816], [2.34, 0.065, 7.079], [3.493, 1.189, 1.26], [4.301, 4.47, 0.526], [9.412, 7.774, 1.069], [4.775, 7.022, 4.13], [9.501, 7.302, 6.777], [1.163, 0.077, 2.335], [5.772, 10.659, 4.931], [8.662, 4.604, 6.062], [3.033, 6.658, 6.741], [1.633, 0.609, 10.071], [2.704, 5.832, 2.989], [6.782, 5.126, 3.909], [7.552, 3.135, 1.841], [4.122, 7.583, 1.357], [0.308, 5.406, 1.551], [0.769, 8.973, 10.417], [4.043, 1.936, 9.704], [4.066, 4.574, 8.262], [1.882, 4.204, 4.814], [6.1, 5.999, 6.739], [7.384, 6.549, 8.797], [9.632, 3.415, 9.32], [8.311, 0.103, 5.578], [0.177, 9.84, 5.7], [7.307, 9.443, 8.373], [5.188, 10.176, 10.67], [2.206, 3.243, 2.33], [3.257, 9.27, 9.236], [9.311, 9.587, 3.292], [10.07, 10.338, 8.34], [1.072, 7.879, 2.367], [10.641, 2.043, 7.004]], "Sn": [[8.4, 1.379, 1.272], [7.77, 2.932, 8.939], [2.983, 2.977, 0.453], [3.574, 4.112, 3.635], [5.511, 8.878, 9.103], [6.592, 4.349, 5.717], [0.561, 7.103, 0.422], [2.637, 4.737, 6.633], [7.438, 9.763, 4.088], [1.319, 9.913, 8.613], [8.037, 6.83, 10.665], [3.963, 10.309, 5.893], [3.184, 7.824, 3.136], [4.377, 2.632, 7.907]], "Zn": [[10.446, 6.333, 8.106], [3.768, 6.226, 0.143], [0.06, 10.596, 3.93], [10.503, 4.005, 0.301], [4.801, 7.257, 6.016], [7.67, 7.78, 7.169], [1.621, 1.557, 5.841], [8.45, 4.771, 2.78], [0.433, 2.636, 2.893], [9.843, 3.171, 5.445], [6.334, 2.101, 3.361]]}}, "run_times": ["melt and quench on the learned potential PET-MAD-S 1.6, 6 runs (101 to 104 atoms): 1,936 to 3,060 s each on 16 vCPUs (AMD EPYC, Intel Xeon).", "r²SCAN response to a field in our DFT code, 4 runs (101 to 104 atoms): 30 to 32 s each on one H100."]}